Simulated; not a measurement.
{"formula": "Rb3MoBr6", "space_group": "P2_1/c", "property": "magnetic ground state among collinear orders", "method": {"name": "r²SCAN+U+rVV10 (U = 2.7 eV on Mo)", "program": "dft", "known_error": "On oxides and halides with a U in our tests, it told rightly whether a magnet has a net moment or is an antiferromagnet in 158 of 184, missed measured ordered moments by 0.3 μB on average, and gave an order to 10 of 11 that really have none. Its competing phases and elements may have used any of our builds. Put on one zero, their energies agreed within 0.13 meV per atom in nine of ten, but about one magnetic run in fifty ended in another state."}, "notes": ["The moments are spins alone, and a site's is that within a sphere whose radius is about 0.4 of its atom's shortest bond. That holds only a third to three quarters of a 4d or 5d ion's spin."], "caution": "Some of these results are doubtful; see the notes after them.", "values": {"magnetic_order": "antiferromagnetic", "kind_of_order_is_decided_in_this_method": false, "net_moment_μB_per_formula_unit": 0.0, "site_moments_μB": {"Mo": [2.32, -2.32]}, "list_of_orders": [{"order": "the ground state's order (spins opposed in none of the Mo–Mo pairs at 7.58 Å and all at 7.97 Å)", "energy_meV_per_magnetic_atom": -0.3}, {"order": "spins opposed in all of the Mo–Mo pairs at 7.58 Å and half at 7.97 Å", "energy_meV_per_magnetic_atom": -0.2}, {"order": "spins opposed in all of the Mo–Mo pairs at 7.58 Å and none at 7.97 Å", "energy_meV_per_magnetic_atom": -0.2}, {"order": "spins opposed in all of the Mo–Mo pairs at 7.58 Å and all at 7.97 Å", "energy_meV_per_magnetic_atom": -0.2}, {"order": "parallel spins", "energy_meV_per_magnetic_atom": 0}]}, "structure": {"cell": {"a": 7.581, "b": 8.37, "c": 13.59, "beta": 124.07}, "sites": [["Rb", "2a", 0, 0, 0], ["Rb", "4e", 0.2916, 0.0885, 0.7554], ["Mo", "2d", 0.5, 0, 0.5], ["Br", "4e", 0.1717, 0.0299, 0.2796], ["Br", "4e", 0.2581, 0.6586, 0.0488], ["Br", "4e", 0.4048, 0.2259, 0.0555]], "relaxed_in": "r²SCAN+U+rVV10 (U = 2.7 eV on Mo)", "starting_structure": "a calculated one from the Alexandria database"}, "ground_state": {"method": "r²SCAN+U+rVV10", "program": "dft", "energy_above_hull_meV_per_atom": 14}, "notes_on_the_results": {"notes": ["By their coarse meshes of k-points, the list's energies can be several meV off.", "The magnetic order is undecided, since the lowest states are too close to rank with confidence. One of them has a net moment of 3.0 μB per formula unit, and the values are for another. Spins are parallel out to 7.58 Å, and opposed in all of the Mo–Mo pairs at 7.97 Å and in all at 7.98 Å. The spins form alternating (001) layers, 5.6 Å apart. With its spins parallel, the net moment is 3.00 μB per formula unit, which counts the spin outside the spheres too. The spins lie 7.6 Å or more apart and hardly couple, so they would be paramagnetic at all but the lowest temperatures.", "This is the lowest state found from seven collinear starts. The list's distances and energies, per Mo, are from rougher runs with fewer k-points, on the structure relaxed from parallel spins. With the full k-points, and relaxed only where that promised a gain, this state lies 0.3 meV per Mo below parallel spins. Relaxing this order promised next to no gain, so its structure is the one to which the parallel start relaxed. The gap depends on the order: in r²SCAN+U+rVV10 and on the same k-points, another state, with a net moment of 3.0 μB per formula unit, has a gap that is 0.07 eV narrower. In the rougher runs, an opposed order at −0.2 meV per Mo has a gap in r²SCAN+U+rVV10 that is 0.16 eV wider than parallel spins'. The list leaves out further states, from −0.1 up.", "The gap in r²SCAN+U+rVV10 may be too narrow, but a U on Mo or W can also open a gap in a crystal that is really a metal."]}}